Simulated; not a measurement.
{"formula": "AgMnPtO6", "space_group": "C2/c", "property": "Bader charges", "method": {"name": "r²SCAN, with Bader's analysis of the density", "program": "our DFT code", "known_error": "In our tests on over 100 crystals, our DFT code's and VASP's mean charges of an element differed by 0.01 e in the median, and by about 0.3 e at most, in perchlorates, where our DFT code's match a calculation with all the electrons."}, "notes": ["Sites are numbered by element in the order of the structure's list, and are given only where an element's atoms differ by 0.05 e or more.", "A Bader charge is not an oxidation state: in a salt it's usually smaller, and in an alloy it also counts how the atoms share the space.", "Our own script averages the atoms' charges, and gives any maximum of the density on a bond between two like atoms of a non-metal or metalloid to those atoms.", "Electrons between the atoms, as in an electride, count as an atom's unless the density has a maximum there.", "The values leave out spin–orbit coupling.", "The remaining notes are on the crystal's structure and ground state.", "Without a U, r²SCAN can turn an insulating oxide or halide with moments into a metal.", "r²SCAN can give a metal moments that are too large, or that the real one lacks, and can choose the wrong order."], "caution": "The crystal's structure or ground state is in some doubt; see the notes after the results.", "values": {"mean_charges_e": {"Ag": 1.25, "Mn": 1.99, "Pt": 1.88, "O": -0.85}, "charges_of_unlike_sites_e": {"O1": -0.82, "O2": -0.87, "O3": -0.87}, "mean_basin_volumes_Å3": {"Ag": 13.9, "Mn": 6.5, "Pt": 11.6, "O": 11.3}}, "structure": {"cell": {"a": 5.141, "b": 8.581, "c": 9.105, "beta": 95.93}, "sites": [["Ag", "4a", 0, 0, 0], ["Mn", "4e", 0, 0.336, 0.25], ["Pt", "4e", 0, 0.668, 0.25], ["O", "8f", 0.1135, 0.4941, 0.137], ["O", "8f", 0.1596, 0.1848, 0.1333], ["O", "8f", 0.1768, 0.179, 0.6322]], "relaxed_in": "r²SCAN", "starting_structure": "a calculated one from the Alexandria database"}, "ground_state": {"method": "r²SCAN", "program": "our DFT code", "energy_above_hull_meV_per_atom": 125, "magnetic_order": "antiferromagnetic"}, "notes_on_the_results": {"notes": ["The remaining notes are on the crystal's structure and ground state.", "The crystal's relaxation began in space group P-31c with 18 atoms in the primitive cell, and didn't keep that symmetry.", "Against the structure on which the magnetic orders were first compared, the lowest one's relaxation strains the crystal by up to 6.4% and shifts atoms by up to 0.10 Å."]}, "run_times": {"this_property": ["Our DFT code, r²SCAN single point with Bader charges (36 atoms, 300 k-points, spin-polarised): 2.3 min on 16 vCPUs (AMD EPYC)."]}}